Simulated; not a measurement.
{"formula": "HfMn6Co6", "space_group": "Immm", "property": "plasma frequency and Fermi velocity", "method": {"name": "r²SCAN", "program": "The DFT code and BoltzTraP2 26.3.1", "known_error": "In our tests on 28 metals, its plasma frequencies missed the measured ones by 13% in the median and were mostly too high, most of all in the magnets Fe and FeSn, at 1.7 and 2.6 times the measured."}, "notes": ["BoltzTraP2 interpolated the bands from 662 irreducible k-points. The sums over the Fermi surface are at 300 K, without spin–orbit coupling. The plasma frequency is Drude's, unscreened. All electrons are taken to have one mean free path λ, which isn't calculated. Correlations that make electrons heavier are left out.", "These are the figures of the magnetic order that is given, and can change much with that order.", "The remaining notes are on the crystal's structure and ground state.", "r²SCAN puts the magnetic metals Cr, Fe and Co too low in energy beside many of their compounds, so one that has been made can seem unstable, most of all where that element is among its competing phases.", "r²SCAN can give a metal moments that are too large, or that the real one lacks, and can choose the wrong order.", "r²SCAN's large moments on Mn made several metals' volumes over 5% too large in our tests."], "values": {"plasma_frequency_eV": 3.86, "rms_fermi_velocity_1e5_m_per_s": 3.44, "resistivity_times_mean_free_path_1e-16_ohm_m2": 14.8, "lowest_plasma_frequency_eV": 3.44, "highest_plasma_frequency_eV": 4.23, "resistivity_times_mean_free_path_along_best_axis_1e-16_ohm_m2": 12.5, "resistivity_times_mean_free_path_along_worst_axis_1e-16_ohm_m2": 17.6, "spin_polarisation_of_current_percent": 66}, "structure": {"cell": {"a": 4.854, "b": 8.54, "c": 8.266}, "sites": [["Hf", "2a", 0, 0, 0], ["Mn", "4g", 0, 0.3449, 0], ["Mn", "4i", 0, 0, 0.3435], ["Mn", "4j", 0.5, 0, 0.1861], ["Co", "4h", 0, 0.2631, 0.5], ["Co", "8k", 0.25, 0.25, 0.25]], "relaxed_in": "r²SCAN", "starting_structure": "a calculated one from the Alexandria database"}, "ground_state": {"method": "r²SCAN", "program": "dft", "energy_above_hull_meV_per_atom": 168, "magnetic_order": "ferrimagnetic"}, "notes_on_the_results": {"notes": ["The plasma frequency is 4.23 eV along a, 3.86 along b and 3.44 along c, with a root mean square of 3.86.", "The resistivity times λ is 12.5 × 10⁻¹⁶ Ω m² along a, 15.2 along b and 17.6 along c, with a harmonic mean of 14.8.", "The mean plasma frequency is 3.51 eV for the majority spin and 1.60 eV for the minority spin, which add in squares. In these sums the two spins have 0.16 and 0.47 states per eV and atom, with root-mean-square velocities of 6.21 and 1.65 × 10⁵ m/s. With one relaxation time, the current's spin polarisation is 66%, in favour of the majority spin."]}, "run_times": {"this_property": ["r²SCAN single point with band energies, 9 runs (13 atoms, 540 k-points, spin-polarised): from 40 s (bands at 160 k-points) to 1.9 min (bands at 221 k-points) on 16 vCPUs, summing to 12 min.", "BoltzTraP2, band interpolation and Boltzmann transport, 3 runs (13 atoms, 18 bands): from 9 s (89 irreducible k-points) to 10 s (662 irreducible k-points) on 4 vCPUs (AMD EPYC), summing to 28 s.", "Together these used 3.1 vCPU-hours."]}}